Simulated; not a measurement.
{"formula": "Sc3Au4Ga4", "space_group": "Immm", "property": "Bader charges", "method": {"name": "r²SCAN, with Bader's analysis of the density", "program": "our DFT code", "known_error": "In our tests on over 100 crystals, our DFT code's and VASP's mean charges of an element differed by 0.01 e in the median, and by about 0.3 e at most, in perchlorates, where our DFT code's match a calculation with all the electrons."}, "notes": ["Sites are numbered by element in the order of the structure's list, and are given only where an element's atoms differ by 0.05 e or more.", "A Bader charge is not an oxidation state: in a salt it's usually smaller, and in an alloy it also counts how the atoms share the space.", "Our own script averages the atoms' charges, and gives any maximum of the density on a bond between two like atoms of a non-metal or metalloid to those atoms.", "Electrons between the atoms, as in an electride, count as an atom's unless the density has a maximum there.", "The values leave out spin–orbit coupling."], "structure": {"cell": {"a": 3.306, "b": 4.475, "c": 26.964}, "sites": [["Sc", "2a", 0, 0, 0], ["Sc", "4j", 0.5, 0, 0.3609], ["Au", "4i", 0, 0, 0.2709], ["Au", "4j", 0.5, 0, 0.0913], ["Ga", "4i", 0, 0, 0.454], ["Ga", "4j", 0.5, 0, 0.1851]], "relaxed_in": "r²SCAN", "starting_structure": "a calculated one from the Alexandria database"}, "values": {"mean_charges_e": {"Sc": 1.61, "Au": -1.11, "Ga": -0.09}, "charges_of_unlike_sites_e": {"Au1": -0.79, "Au2": -1.43, "Ga1": -0.37, "Ga2": 0.18}, "mean_basin_volumes_Å3": {"Sc": 11.5, "Au": 23.7, "Ga": 17.5}}, "ground_state": {"method": "r²SCAN", "program": "our DFT code", "energy_above_hull_meV_per_atom": 46, "magnetic_order": "none"}, "run_times": {"this_property": ["Our DFT code, r²SCAN single point with Bader charges (11 atoms, 480 k-points): 54 s on 4 vCPUs (AMD EPYC)."]}}